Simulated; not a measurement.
{"formula": "Ta2FePdSn2", "space_group": "I-42d", "property": "refractive index and optical absorption", "method": {"name": "r²SCAN by independent particles, moved to HSE06's gap, without excitons, local fields, phonons or spin–orbit coupling", "program": "dft", "known_error": "In our tests on 54 crystals with direct gaps over 1.2 eV, it missed the refractive index measured below the gap by 3% on average, while Abbe numbers were about a quarter too high, and absorption near the edge was often only half the measured."}, "notes": ["The onsets share the error of HSE06's gap. In our tests on eight compounds of Cr, Fe, Co or Ni without moments, HSE06's gap was always wider than the measured one, by 0.5 to 2.3 eV, about as much as it lay above plain r²SCAN's.", "The remaining notes are on the crystal's structure and ground state.", "r²SCAN puts the magnetic metals Cr, Fe and Co too low in energy beside many of their compounds, so one that has been made can seem unstable, most of all where that element is among its competing phases.", "In an intermetallic compound, boride, carbide or silicide of a transition metal, the gap in r²SCAN can be too wide as well as too narrow."], "caution": "Some of these results are doubtful; see the notes after them.", "values": {"refractive_index_at_long_wavelengths": 4.44, "electronic_permittivity": 19.7, "refractive_index_at_589_nm": 6.89, "refractive_index_at_589_nm_by_polarisation": {"across c": 6.81, "along c": 7.07}, "birefringence_at_long_wavelengths": 0.006, "birefringence_at_589_nm": 0.269, "abbe_number": null, "onset_of_direct_absorption_at_1_per_μm_eV": 1.75, "onset_above_band_gap_eV": 0.75, "onset_of_direct_absorption_at_10_per_μm_eV": 1.91, "direct_absorption_at_589_nm_per_μm": 43, "efficiency_of_an_ideal_solar_cell_0.5_μm_thick_by_direct_absorption_percent": 14.3}, "structure": {"cell": {"a": 6.09, "c": 12.065}, "sites": [["Ta", "8d", 0.2307, 0.25, 0.125], ["Fe", "4a", 0, 0, 0], ["Pd", "4b", 0, 0, 0.5], ["Sn", "8d", 0.7572, 0.25, 0.125]], "relaxed_in": "r²SCAN", "starting_structure": "a calculated one from the Open Quantum Materials Database"}, "ground_state": {"method": "r²SCAN", "program": "dft", "energy_above_hull_meV_per_atom": 71, "magnetic_order": "none"}, "notes_on_the_results": {"notes": ["Every transition is moved up by 0.29 eV, which makes the least direct gap 1.41 eV, as in HSE06. The band gap in HSE06 is 1.00 eV, and without phonons nothing is absorbed between the two.", "The transition across r²SCAN's least direct gap, at Γ, is weak: its Kane energy 2|p|²/m is 0.10 eV, as a mean over polarisations (0.00 across c and 0.30 along c). That is summed over the 2 transitions within about 0.03 eV of the lowest. The first transition at that point whose mean Kane energy is 1 eV or more lies 0.68 eV higher.", "Direct absorption that is under 1 per μm, but can still matter in a thick piece, begins at the least direct gap of 1.41 eV.", "The polarisations' onsets lie close together: their spread, from where one reaches 1 per μm to where all do, is 0.04 eV.", "Up to 8 eV, the mean ε₂, smoothed by 0.1 eV, has a peak of 37 at 2.4 eV.", "Light of 589 nm lies above the direct gap, so the index there is the real part of a complex one, which we haven't tested and which can change fast with the wavelength. The mean index doesn't rise from 656 nm to 486, where it is 6.56 and 5.03, so it has no Abbe number.", "Sunlight (AM1.5G) offers 48.2 mA/cm² above the band gap of 1.00 eV, of which a film 500 nm thick on a mirror, with no reflection at its front, absorbs 22.5 by direct transitions. With only the radiative loss of a perfect absorber with that gap, a film's efficiency would be 14.3%. With so indirect a gap a real film also absorbs with a phonon's help, as silicon does, and could be far more efficient.", "Spin–orbit coupling, which is left out, narrows the least direct gap by 0.08 eV, and may move the onsets by as much."]}, "run_times": {"this_property": ["HSE06 single point with band energies (12 atoms, 75 k-points, bands at 5 k-points): 42 s on 16 vCPUs (AMD EPYC).", "r²SCAN single point with independent-particle optics (12 atoms, 147 k-points, 173 bands, k·p interpolation between the k-points): 1.8 min on 4 vCPUs (AMD EPYC).", "r²SCAN single point with independent-particle optics (12 atoms, 147 k-points, 1 k-point for the optics, 57 empty bands): 39 s on 4 vCPUs (AMD EPYC).", "Together these used 21 vCPU-minutes."]}}